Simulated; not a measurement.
{"formula": "Ag3TiF7", "space_group": "R3m", "property": "infrared spectrum", "method": {"name": "r²SCAN, from the harmonic vibrations at Γ and the Born charges", "program": "dft", "known_error": "In our tests of r²SCAN on 200 measured infrared and Raman lines of 41 crystals, half of the frequencies were within 1.6% and nine in ten within 7%, soft ones worst, but no intensity was compared with a measurement."}, "notes": ["By symmetry, the optical modes are 7A1 + 10E, seen in both Raman and infrared spectra; and 3A2, seen in neither.", "Only a few kinds of bond are examined in naming a mode's motion, so it may also stretch others.", "The lines are at their harmonic, transverse frequencies. Stability away from Γ wasn't calculated. Intensities are areas, averaged over directions and for a mole of the formula as it's written. A relative one has the largest as 100, and is null where symmetry forbids the line. Brackets give the direction of the field that is absorbed. Only the main shares of the kinetic energy are given.", "The remaining notes are on the crystal's structure and ground state.", "r²SCAN puts Cu's and Ag's filled d levels too high, so such a compound's gap is typically 1 to 2 eV too narrow, and can close."], "values": {"infrared_active_lines": 17, "strongest_line_cm-1": 485, "its_intensity_km_per_mol": 1501, "total_intensity_km_per_mol": 3463, "highest_polar_longitudinal_frequency_cm-1": 580, "lines": [{"frequency_cm-1": 67, "symmetry": "E (⊥ c)", "relative_intensity": 0, "raman_active": true, "kinetic_energy": "Ag 62%, F 33%"}, {"frequency_cm-1": 71, "symmetry": "A2", "relative_intensity": null, "raman_active": false, "kinetic_energy": "F 58%, Ag 42%", "motion": "turns TiF₇ groups"}, {"frequency_cm-1": 87, "symmetry": "E (⊥ c)", "relative_intensity": 3, "raman_active": true, "kinetic_energy": "F 69%, Ag 30%"}, {"frequency_cm-1": 93, "symmetry": "A1 (∥ c)", "relative_intensity": 0, "raman_active": true, "kinetic_energy": "Ag 98%"}, {"frequency_cm-1": 94, "symmetry": "A2", "relative_intensity": null, "raman_active": false, "kinetic_energy": "Ag 57%, F 43%"}, {"frequency_cm-1": 97, "symmetry": "E (⊥ c)", "relative_intensity": 0, "raman_active": true, "kinetic_energy": "Ag 80%, F 17%"}, {"frequency_cm-1": 120, "symmetry": "E (⊥ c)", "relative_intensity": 5, "raman_active": true, "kinetic_energy": "F 86%"}, {"frequency_cm-1": 143, "symmetry": "E (⊥ c)", "relative_intensity": 22, "raman_active": true, "kinetic_energy": "F 49%, Ag 46%"}, {"frequency_cm-1": 166, "symmetry": "A1 (∥ c)", "relative_intensity": 12, "raman_active": true, "kinetic_energy": "F 46%, Ag 37%, Ti 17%", "motion": "shifts TiF₇ groups"}, {"frequency_cm-1": 245, "symmetry": "E (⊥ c)", "relative_intensity": 4, "raman_active": true, "kinetic_energy": "F 98%", "motion": "bends TiF₇ groups"}, {"frequency_cm-1": 251, "symmetry": "A1 (∥ c)", "relative_intensity": 3, "raman_active": true, "kinetic_energy": "F 99%"}, {"frequency_cm-1": 285, "symmetry": "A2", "relative_intensity": null, "raman_active": false, "kinetic_energy": "F 99%", "motion": "bends TiF₇ groups"}, {"frequency_cm-1": 311, "symmetry": "A1 (∥ c)", "relative_intensity": 2, "raman_active": true, "kinetic_energy": "F 100%", "motion": "bends TiF₇ groups"}, {"frequency_cm-1": 334, "symmetry": "E (⊥ c)", "relative_intensity": 15, "raman_active": true, "kinetic_energy": "F 66%, Ti 32%", "motion": "bends TiF₇ groups"}, {"frequency_cm-1": 361, "symmetry": "A1 (∥ c)", "relative_intensity": 12, "raman_active": true, "kinetic_energy": "F 70%, Ti 29%", "motion": "bends TiF₇ groups"}, {"frequency_cm-1": 369, "symmetry": "E (⊥ c)", "relative_intensity": 1, "raman_active": true, "kinetic_energy": "F 98%", "motion": "bends TiF₇ groups"}, {"frequency_cm-1": 407, "symmetry": "E (⊥ c)", "relative_intensity": 0, "raman_active": true, "kinetic_energy": "F 100%", "motion": "bends TiF₇ groups"}, {"frequency_cm-1": 483, "symmetry": "A1 (∥ c)", "relative_intensity": 49, "raman_active": true, "kinetic_energy": "F 59%, Ti 40%", "motion": "stretches Ti–F antisymmetrically"}, {"frequency_cm-1": 485, "symmetry": "E (⊥ c)", "relative_intensity": 100, "raman_active": true, "kinetic_energy": "F 57%, Ti 43%", "motion": "stretches Ti–F antisymmetrically"}, {"frequency_cm-1": 548, "symmetry": "A1 (∥ c)", "relative_intensity": 2, "raman_active": true, "kinetic_energy": "F 99%", "motion": "stretches Ti–F symmetrically"}]}, "structure": {"cell": {"a": 7.198, "c": 9.718}, "sites": [["Ag", "9b", 0.1387, 0.8613, 0], ["Ti", "3a", 0, 0, 0.6222], ["F", "3a", 0, 0, 0.4251], ["F", "9b", 0.1188, 0.8812, 0.7574], ["F", "9b", 0.1834, 0.8166, 0.2424]], "relaxed_in": "r²SCAN", "starting_structure": "a calculated one from the Alexandria database"}, "ground_state": {"method": "r²SCAN", "program": "dft", "energy_above_hull_meV_per_atom": 31, "magnetic_order": "none"}, "notes_on_the_results": {"notes": ["The Born charges, as means over directions and each element's atoms, are 1.45 for Ag, 4.52 for Ti and −1.27 for F. A line's dipole needn't follow from the mean Born charges, since their principal values run from 1.05 to 1.66 for Ag and from −2.05 to −0.76 for F."]}, "run_times": {"this_property": ["r²SCAN DFPT Γ-point phonons, permittivity and Born charges with their ground state (11 atoms, 108 k-points, further k-points of its own for the field's response): 40 s on 16 vCPUs (Intel Xeon)."]}}